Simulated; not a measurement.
{"formula": "YMnSi", "space_group": "P4/nmm", "property": "pair of antisites", "of": {"defect": "Mn and Si on each other's sites", "charge": 0}, "method": {"name": "r²SCAN supercell, relaxed in a fixed cell", "program": "dft", "known_error": "It wasn't checked against measurement; in our tests larger cells changed it by up to 0.52 eV, and may change it by more where the two atoms aren't neighbours or leave their sites."}, "notes": ["Two nearby atoms of unlike elements, from among Mn, Si and Y, were exchanged in an antiferromagnetic supercell of 48 atoms that repeats every 10.8 Å, and all atoms were relaxed in the fixed cell.", "The remaining notes are on the crystal's structure and ground state.", "r²SCAN can give a metal moments that are too large, or that the real one lacks, and can choose the wrong order.", "r²SCAN's large moments on Mn made several metals' volumes over 5% too large in our tests."], "structure": {"origin_choice": 2, "cell": {"a": 4.025, "c": 7.154}, "sites": [["Y", "2c", 0.25, 0.25, 0.3459], ["Mn", "2a", 0.75, 0.25, 0], ["Si", "2c", 0.25, 0.25, 0.78]], "relaxed_in": "r²SCAN", "starting_structure": "a calculated one from the Materials Project"}, "values": {"energy_to_exchange_two_nearby_atoms_eV": 2.83}, "ground_state": {"method": "r²SCAN", "program": "dft", "energy_above_hull_meV_per_atom": 0, "magnetic_order": "antiferromagnetic"}, "notes_on_the_results": {"notes": ["The cheapest pair is Mn–Si (2.55 Å), whose exchange takes 2.83 eV.", "The mean distance to the atoms that were nearest to each site goes from 2.70 to 2.70 Å with Si on Mn's site (5 Mn and 3 Si, which end at 2.52 to 2.87 Å) and from 2.55 to 2.57 Å with Mn on Si's site (1 Si and 3 Mn).", "The exchanged atoms' moments: Mn −3.5 μB, against −3.6 on its own site. Each is counted in a sphere whose size follows the atom's shortest bond, so part of a change can come from that. It has a net moment of 1.33 μB.", "A learned potential (PET-OMat) gave DFT its first guesses, and found no other low minimum by pushing the atoms around this pair, leaving aside any in which it goes back. Also relaxed: Mn–Y (3.19 Å), 0.66 eV higher. That comparison is only on the relaxation's coarser k-points. Further pairs were relaxed only with that potential, which puts Si–Y (2.99 Å) and Si–Y (3.11 Å) higher, though it can misrank them."]}, "run_times": {"this_property": ["The learned potential PET-OMat, relaxations of a supercell with an antisite pair (48 atoms, 4 defect positions): 25 s on 16 vCPUs (Intel Xeon).", "r²SCAN relaxation in a fixed cell, 3 runs (48 atoms, 16 k-points, spin-polarised): from 48 s (3 steps) to 75 s (5 steps) on 16 vCPUs (AMD EPYC), summing to 3.0 min.", "r²SCAN single point, 3 runs (48 atoms, spin-polarised): from 47 s (16 k-points) to 5.6 min (144 k-points) on 16 vCPUs (AMD EPYC), summing to 7.2 min.", "r²SCAN single point, 2 runs (6 atoms, spin-polarised): 13 s (128 k-points) and 40 s (1,152 k-points) on 4 vCPUs (AMD EPYC).", "Together these used 2.9 vCPU-hours.", "Its runs, timed or not, include those on the perfect crystal."]}}